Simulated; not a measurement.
{"formula": "Cu2MgSiSe4", "space_group": "Pmn2_1", "property": "dielectric response", "method": {"name": "r²SCAN perturbation theory, at 0 K", "program": "dft", "known_error": "In our tests against measurements, in r²SCAN, electronic permittivities over 5, in transition metals' compounds, were typically 16% too high (12 crystals), and static ones under 20 in those compounds were 13% off (10, mostly measured at room temperature)."}, "notes": ["In our tests on crystals that have gaps under 1.5 eV and no Pb or Bi, the electronic permittivity was up to 40% off.", "Our six compounds of Cu had electronic permittivities 15 to 38% too high.", "The indices and the reflectance, at normal incidence, hold well below the gap and above the vibrations, and the polarisability is by Clausius and Mossotti's relation. A single permittivity is a mean over directions, and the single index and the reflectance follow from the mean electronic permittivity. The principal indices are listed lowest first, and the birefringence is their spread.", "Tensors have x along a and y in the plane of a and b, and a Born tensor is that of the atom at its site's listed position, with a row for each direction of the field. An element's sites are numbered in the structure's order.", "The listed frequencies are harmonic, at Γ and transverse, with each degenerate set given once. Stability away from Γ wasn't calculated.", "The static permittivity is for a cell that keeps its shape, so it leaves out any part from a piezoelectric strain.", "The remaining notes are on the crystal's structure and ground state.", "r²SCAN puts Cu's and Ag's filled d levels too high, so such a compound's gap is typically 0.6 to 1.1 eV too narrow, and can close."], "structure": {"cell": {"a": 7.955, "b": 6.782, "c": 6.514}, "sites": [["Cu", "4b", 0.2475, 0.1769, 0], ["Mg", "2a", 0, 0.3461, 0.4891], ["Si", "2a", 0, 0.6764, 0.9915], ["Se", "2a", 0, 0.3532, 0.887], ["Se", "2a", 0, 0.6966, 0.3441], ["Se", "4b", 0.2315, 0.8408, 0.8679]], "relaxed_in": "r²SCAN", "starting_structure": "a measured one from the Crystallography Open Database"}, "values": {"static_permittivity": 8.99, "electronic_permittivity": 7.05, "ionic_permittivity": 1.94, "refractive_index": 2.66, "principal_refractive_indices": [2.588, 2.685, 2.691], "birefringence": 0.103, "reflectance_below_the_gap": 0.205, "electronic_polarisability_Å3_per_formula_unit": 28.0, "static_permittivity_tensor": [[8.88, 0, 0], [0, 8.82, 0], [0, 0, 9.28]], "electronic_permittivity_tensor": [[6.7, 0, 0], [0, 7.21, 0], [0, 0, 7.24]], "born_charges_e": [{"site": "Cu", "mean": 0.8, "tensor": [[0.78, -0.08, -0.05], [-0.03, 0.79, -0.04], [0.04, 0.07, 0.82]]}, {"site": "Mg", "mean": 2.1, "tensor": [[2.25, 0, 0], [0, 1.89, 0.16], [0, -0.24, 2.17]]}, {"site": "Si", "mean": 2.59, "tensor": [[2.39, 0, 0], [0, 2.65, 0.07], [0, -0.31, 2.71]]}, {"site": "Se1", "mean": -1.66, "tensor": [[-1.02, 0, 0], [0, -2.08, -0.59], [0, -0.26, -1.87]]}, {"site": "Se2", "mean": -1.55, "tensor": [[-1.02, 0, 0], [0, -1.42, 0.02], [0, 0.43, -2.21]]}, {"site": "Se3", "mean": -1.54, "tensor": [[-2.09, -0.17, 0.12], [-0.2, -1.3, 0.17], [0.23, 0.16, -1.23]]}], "infrared_active_frequencies_cm-1": [59, 63, 67, 76, 78, 84, 99, 103, 103, 114, 131, 149, 152, 160, 164, 168, 170, 170, 172, 189, 192, 195, 208, 214, 216, 256, 266, 269, 286, 290, 389, 391, 400, 408, 415], "permittivity_that_each_adds": [0.01, 0.04, 0.01, 0.0, 0.0, 0.0, 0.0, 0.0, 0.01, 0.0, 0.1, 0.0, 0.04, 0.04, 0.0, 0.0, 0.01, 0.02, 0.03, 0.07, 0.02, 0.11, 0.01, 0.0, 0.0, 0.4, 0.24, 0.01, 0.06, 0.13, 0.15, 0.2, 0.01, 0.02, 0.19], "other_optical_frequencies_cm-1": [45, 57, 69, 86, 143, 177, 193, 204, 257, 397], "highest_polar_longitudinal_frequency_cm-1": 433}, "ground_state": {"method": "r²SCAN", "program": "dft", "energy_above_hull_meV_per_atom": 14, "magnetic_order": "none"}, "notes_on_the_results": {"notes": ["Of the 1.94 that the ions add to the mean permittivity, 0.40 comes from the vibration at 256 cm⁻¹ (kinetic energy 79% Mg and 21% Se), 0.24 from that at 266 cm⁻¹ (71% Mg and 29% Se) and 0.20 from that at 391 cm⁻¹ (82% Si and 16% Se). The lowest vibration that adds 0.1 or more is at 131 cm⁻¹ (69% Cu and 27% Se), and adds 0.10. The polar vibrations' mean frequency, weighted by what each adds and taken over inverse squares, is 238 cm⁻¹. That leaves out those under 131 cm⁻¹, which together add only 0.08.", "The lowest optical vibration's kinetic energy is 54% Cu and 46% Se, and the highest one's 83% Si and 15% Se."]}, "run_times": {"this_property": ["r²SCAN DFPT Γ-point phonons, permittivity and Born charges with their ground state (16 atoms, 72 k-points, 800-point k-mesh for the field's response in a reduced basis): 28 min on 16 vCPUs (Intel Xeon)."]}}